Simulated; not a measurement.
{"formula": "Tl2InI3", "space_group": "Immm", "property": "spin–orbit splittings at the band edges", "method": {"name": "r²SCAN with spin–orbit coupling", "program": "dft", "known_error": "In our tests on 11 semiconductors with no atom heavier than tellurium, r²SCAN's split-off energies were typically 5% under the measured ones (in Carrier and Wei, arXiv:cond-mat/0403409), while its gaps are usually too narrow, and its spin splittings have had only one test against measurement (Sakano et al., arXiv:1205.3005)."}, "notes": ["The bands, and so the gap, were made self-consistent with spin–orbit coupling, with no atom moved.", "The crystal has an inversion, which with time reversal keeps every level twofold, so no band's spins are split.", "Coordinates of k are in the reciprocal axes of the conventional cell.", "The remaining notes are on the crystal's structure and ground state.", "Without spin–orbit coupling, the gap in r²SCAN+rVV10 of a halide of Tl or Pb is typically about 10% too narrow.", "With spin–orbit coupling a gap in r²SCAN+rVV10 is usually too narrow, so it needn't be nearer the real one than the gap without."], "values": {"r²SCAN_gap_without_the_coupling_eV": 1.83, "r²SCAN_gap_with_the_coupling_eV": 1.59, "valence_top_at": "zone-boundary point k = (0.5, 0.5, 0)", "conduction_bottom_at": "zone-boundary point k = (0, 0.5, 0.5)", "valence_spin_splitting_meV": 0, "valence_spin_splitting_coefficient_α_eV_Å": 0, "conduction_spin_splitting_meV": 0, "conduction_spin_splitting_coefficient_α_eV_Å": 0}, "structure": {"cell": {"a": 4.903, "b": 6.931, "c": 14.696}, "sites": [["Tl", "4i", 0, 0, 0.3326], ["In", "2a", 0, 0, 0], ["I", "2d", 0.5, 0, 0.5], ["I", "4j", 0.5, 0, 0.1649]], "relaxed_in": "r²SCAN+rVV10", "starting_structure": "a calculated one from the Alexandria database"}, "ground_state": {"method": "r²SCAN+rVV10", "program": "dft", "energy_above_hull_meV_per_atom": 35, "magnetic_order": "none"}, "notes_on_the_results": {"notes": ["Without the coupling, neither edge is a threefold level that lies clear of the other bands, so no split-off energy is given."]}, "run_times": {"this_property": ["r²SCAN single point, 2 runs (6 atoms): 6 s (48 k-points) and 8 s (144 k-points) on 4 vCPUs.", "r²SCAN single point with band energies, 2 runs (6 atoms, 48 k-points): 6 s (bands at 10 k-points) and 10 s (bands at 44 k-points) on 4 vCPUs (Intel Xeon).", "r²SCAN+SOC single point with band energies (6 atoms, 48 k-points, with a search for the band edges over many further k-points): 8 s on 16 vCPUs (AMD EPYC).", "Together these used 4.1 vCPU-minutes."]}}